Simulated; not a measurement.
{"formula": "BaGeS3", "space_group": "P2_1/c", "property": "band gap under pressure", "method": {"name": "r²SCAN+rVV10, from cells of slightly less and more volume with the shape and atoms relaxed, at 0 K", "program": "dft", "known_error": "In our tests of r²SCAN on nine mostly stiff crystals without moments, the gap's dE/d ln V was on average 1.0 eV from the measured one and its dE/dP 7 meV per GPa, though a soft crystal's error per GPa can be many times that."}, "notes": ["The remaining notes are on the crystal's structure and ground state.", "A crystal with this formula and space group has been made, but this one began from another, predicted structure, and needn't have the same arrangement of atoms.", "The gap in r²SCAN+rVV10 is typically 20 to 30% too narrow, by our tests."], "caution": "The crystal's structure or ground state is in some doubt; see the notes after the results.", "structure": {"cell": {"a": 6.077, "b": 6.86, "c": 12.08, "beta": 98.88}, "sites": [["Ba", "4e", 0.1251, 0.1669, 0.1533], ["Ge", "4e", 0.4254, 0.6761, 0.0701], ["S", "4e", 0.0845, 0.7017, 0.1031], ["S", "4e", 0.3782, 0.078, 0.8598], ["S", "4e", 0.4207, 0.6221, 0.8825]], "relaxed_in": "r²SCAN+rVV10", "starting_structure": "a calculated one from the Alexandria database"}, "values": {"gap_slope_with_pressure_meV_per_GPa": -45.9, "gap_slope_with_log_volume_eV": 1.73, "least_direct_gap_slope_with_log_volume_eV": 1.51, "hydrostatic_bulk_modulus_GPa": 37.6}, "ground_state": {"method": "r²SCAN+rVV10", "program": "dft", "energy_above_hull_meV_per_atom": 37, "band_gap_eV": 2.27, "magnetic_order": "none"}, "notes_on_the_results": {"notes": ["With 2% less and more volume (steps of 0.02 in ln V), and the shape and atoms relaxed, the pressure changes by +0.80 and −0.71 GPa, which is a bulk modulus of 37.6 GPa. Each 1% of volume changes a by 0.32%, b by 0.26% and c by 0.42%, and the angles too.", "The r²SCAN+rVV10 gap changes by −34 meV when squeezed and by +35 meV when stretched, so dE/d ln V is 1.73 eV and dE/dP is −45.9 meV per GPa.", "The least direct gap changes by −31 meV when squeezed and by +30 meV when stretched, so its dE/d ln V is 1.51 eV and its dE/dP is −40.3 meV per GPa.", "The remaining notes are on the crystal's structure and ground state.", "The crystal's relaxation moved far from the starting structure.", "The crystal lies 37 meV per atom above another structure of this formula, one from the Materials Project in space group P2_1/c too but with its atoms arranged differently."]}, "run_times": {"this_property": ["r²SCAN+rVV10 relaxation in a fixed cell, 9 runs (20 atoms, 90 k-points): from 24 s (3 steps) to 54 s (6 steps) on 16 vCPUs (Intel Xeon), summing to 5.7 min.", "r²SCAN+rVV10 single point with band energies, 3 runs (20 atoms, 24 k-points): from 13 s to 17 s (both of those: bands at 37 k-points) on 16 vCPUs (Intel Xeon), summing to 45 s.", "Together these used 1.7 vCPU-hours."]}}